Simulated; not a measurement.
{"material": "amorphous Al₃O₃N", "defect": "interstitial O", "method": "These results are calculated by density functional theory, in the hybrid HSE06 unless a key names another functional. The film is modelled by 6 periodic cells, with no surface, which were chosen from 12 for a low energy and a wide gap. First the learned potential PET-MAD-S 1.6 quenched them from the melt at about 60 K/ps, with springs to keep hot anions from pairing. r²SCAN then aged each by keeping whichever of over 100 local disturbances lowered it, and r²SCAN+rVV10 relaxed it to zero stress. Plain r²SCAN then relaxed its atoms once more. Each site is a random hollow of a cell. The film only relaxes about the defect, and isn't melted or annealed with it. The search can move the defect by a bond or more, and to another place at each charge. Our plane-wave PAW DFT code relaxed each charge at fixed volume and spin, first in r²SCAN (500 eV) from distorted starts and from the neighbouring charges' structures, and then in HSE06 (450 eV) from the best of those, at the k-point (¼, ¼, ¼), with Γ too for the band edges. Spin–orbit coupling and zero-point motion are left out. Charged cells have Kumagai and Oba's correction, and vertical levels that of Gake et al., both in our own code, with the film's dielectric constants from perturbation theory in r²SCAN, at Γ in one to three of its cells. A carrier that is trapped away from the defect gets a point charge of its own, even in a neutral cell. Where such a neutral has one pair and no spin, the defect's point charge is shifted by the dipole of the ions' moves. With a distant carrier the correction is rough, and can be off by more than the error stated below.", "known_error": "In our tests, mostly on vacancies, H and main-group guests in oxides and nitrides, a site's thermodynamic level in HSE06 moved by 0.05 eV in VASP at the same structures (root mean square), by 0.2 in a cell four times as large, and by 0.2 with 60% more starts, which moved a mean of six sites by 0.1. Most hardly moved, and a few by 1 eV or more. Those starts moved HSE06's vertical levels by 0.4 eV, and formation energies in both HSE06 and r²SCAN by 0.2, apart from two sites in Si₃N₄. Where we compared them, HSE06's gaps of such cells lay from about 1.5 eV under measured ones (SiO₂ and AlN) to about 1 over (Nb₂O₅), so whether a level near an edge is in a real film's gap isn't settled.", "check_against_measurements": "We found no measured level of an identified defect in an amorphous nitride. In HSE06, eleven vertical levels in amorphous oxides were 0.9 eV from measured absorption, photoemission and detrapping energies (root mean square), which misses our bar of 0.6, though an absorption also has the attraction that these leave out. The error in a change was 1.2 eV, against 2.1 for predicting none. HSE06's thermodynamic levels in two silicate glasses failed against redox potentials in melts: under 80% of pairs were in order, and changes were worse than predicting none. A melt compensates each charge and these cells don't, and the errors follow the defect's charge, by about 1 eV for each unit.", "definitions": "A level is the Fermi level at which two relaxed charges are equal in energy, whatever barrier lies between them. A vertical level keeps the atoms of its first charge, and has no attraction between electron and hole. Each method's edges are its own highest filled and lowest empty levels of the same cell with nothing added. They can be tail states, and they and the film's own traps can lie on the miscoordinated atoms that a fast quench leaves. U is the level at which a charge gains an electron less that at which it loses one. It is given only at sites where every carrier is on or beside the defect, so its mean needn't be the difference of the mean levels. A carrier counts as spread if under about half of it lies in a sphere of 15 atoms' volume. So small a cell can't hold a shallow, hydrogen-like state. A state with no unpaired electron is spin-restricted. Each method has its own state of each charge, which is the lowest that it found before any correction, except that one with a spread carrier has to be 0.7 eV lower to count, and one with a carrier trapped elsewhere 0.5 eV. Charges that weren't tried can be lower, as the film itself can trap further carriers. A bond is any contact within 0.45 Å of the covalent radii's sum that no third atom bridges at over 80°. But two cations, or two anions, that have two N or O neighbours in common count as bonded only if they share a filled orbital near the gap. Formation energies have the Fermi level at the method's own valence edge, and exchange atoms with O₂ molecules. They leave out what the glass itself gained, where undoing the defect shows a gain.", "charges_tried": ["+1", "0", "−1", "−2"], "sites": 6, "levels": [{"charges": "+1/0", "above_valence_edge_in_hse06_ev": null, "below_conduction_edge_in_hse06_ev": null, "above_valence_edge_by_site_in_hse06_ev": [0.64, 1.37, 2.39, null, 1.86, 1.25], "above_valence_edge_where_all_carriers_are_on_or_beside_the_defect_in_hse06_ev": null, "above_valence_edge_in_r2scan_ev": null, "notes_on_hse06": ["At 2 of the 6 sites a carrier lies mainly on the film's atoms beyond the defect's first neighbours at charge +1 and 0, in a trap that the film has anyway or that the defect made, or the defect has moved.", "At 1 of the 6 sites there is no value, as at charge 0 two holes may do better in the bond that they make in the cell with nothing added, which the search didn't settle.", "At 1 of the 6 sites a carrier lies mainly on the film's atoms beyond the defect's first neighbours at charge +1, in a trap that the film has anyway or that the defect made, or the defect has moved."]}, {"charges": "0/−1", "above_valence_edge_in_hse06_ev": null, "below_conduction_edge_in_hse06_ev": null, "above_valence_edge_by_site_in_hse06_ev": [2.33, 2.67, 2.4, null, 2.97, 2.37], "above_valence_edge_where_all_carriers_are_on_or_beside_the_defect_in_hse06_ev": {"mean": 2.82, "standard_deviation": 0.21, "sites": 2}, "above_valence_edge_in_r2scan_ev": null, "notes_on_hse06": ["At 1 of the 6 sites a carrier lies mainly on the film's atoms beyond the defect's first neighbours at charge 0 and −1, in a trap that the film has anyway or that the defect made, or the defect has moved.", "At 1 of the 6 sites neither charge is the lowest anywhere in the gap.", "At 1 of the 6 sites a carrier lies mainly on the film's atoms beyond the defect's first neighbours at charge −1, in a trap that the film has anyway or that the defect made, or the defect has moved.", "At 1 of the 6 sites there is no value, as at charge 0 two holes may do better in the bond that they make in the cell with nothing added, which the search didn't settle.", "At 1 of the 6 sites a carrier lies mainly on the film's atoms beyond the defect's first neighbours at charge 0, in a trap that the film has anyway or that the defect made, or the defect has moved."]}, {"charges": "−1/−2", "above_valence_edge_in_hse06_ev": {"mean": 1.87, "standard_deviation": 0.19, "sites": 6}, "below_conduction_edge_in_hse06_ev": {"mean": 2.7, "standard_deviation": 0.29, "sites": 6}, "above_valence_edge_by_site_in_hse06_ev": [1.92, 2.15, 1.8, 1.68, 2.01, 1.66], "above_valence_edge_where_all_carriers_are_on_or_beside_the_defect_in_hse06_ev": {"mean": 1.94, "standard_deviation": 0.25, "sites": 3}, "above_valence_edge_in_r2scan_ev": {"mean": 1.31, "standard_deviation": 0.2, "sites": 6}, "notes_on_hse06": ["At 3 of the 6 sites a carrier lies mainly on the film's atoms beyond the defect's first neighbours at charge −1, in a trap that the film has anyway or that the defect made, or the defect has moved."]}, {"charges": "+1/−1", "above_valence_edge_in_hse06_ev": {"mean": 1.93, "standard_deviation": 0.43, "sites": 6}, "below_conduction_edge_in_hse06_ev": {"mean": 2.64, "standard_deviation": 0.47, "sites": 6}, "above_valence_edge_by_site_in_hse06_ev": [1.48, 2.02, 2.4, 1.45, 2.42, 1.81], "above_valence_edge_where_all_carriers_are_on_or_beside_the_defect_in_hse06_ev": {"mean": 2.02, "sites": 1}, "above_valence_edge_in_r2scan_ev": {"mean": 1.12, "standard_deviation": 0.44, "sites": 6}, "notes_on_hse06": ["At 2 of the 6 sites a carrier lies mainly on the film's atoms beyond the defect's first neighbours at charge −1, in a trap that the film has anyway or that the defect made, or the defect has moved.", "At 2 of the 6 sites a carrier lies mainly on the film's atoms beyond the defect's first neighbours at charge +1, in a trap that the film has anyway or that the defect made, or the defect has moved.", "At 1 of the 6 sites a carrier lies mainly on the film's atoms beyond the defect's first neighbours at charge +1 and −1, in a trap that the film has anyway or that the defect made, or the defect has moved."]}, {"charges": "0/−2", "above_valence_edge_in_hse06_ev": null, "below_conduction_edge_in_hse06_ev": null, "above_valence_edge_by_site_in_hse06_ev": [2.12, 2.41, 2.1, null, 2.49, 2.02], "above_valence_edge_where_all_carriers_are_on_or_beside_the_defect_in_hse06_ev": null, "above_valence_edge_in_r2scan_ev": null, "notes_on_hse06": ["At 2 of the 6 sites a carrier lies mainly on the film's atoms beyond the defect's first neighbours at charge 0, in a trap that the film has anyway or that the defect made, or the defect has moved.", "At 1 of the 6 sites there is no value, as at charge 0 two holes may do better in the bond that they make in the cell with nothing added, which the search didn't settle."]}, {"charges": "+1/−2", "above_valence_edge_in_hse06_ev": {"mean": 1.91, "standard_deviation": 0.31, "sites": 6}, "below_conduction_edge_in_hse06_ev": {"mean": 2.66, "standard_deviation": 0.38, "sites": 6}, "above_valence_edge_by_site_in_hse06_ev": [1.63, 2.06, 2.2, 1.53, 2.28, 1.76], "above_valence_edge_where_all_carriers_are_on_or_beside_the_defect_in_hse06_ev": {"mean": 1.93, "standard_deviation": 0.36, "sites": 3}, "above_valence_edge_in_r2scan_ev": {"mean": 1.18, "standard_deviation": 0.33, "sites": 6}, "notes_on_hse06": ["At 3 of the 6 sites a carrier lies mainly on the film's atoms beyond the defect's first neighbours at charge +1, in a trap that the film has anyway or that the defect made, or the defect has moved."]}], "vertical_levels": [{"from_charge": "+1", "to_charge": "0", "above_valence_edge_in_hse06_ev": {"mean": 3.49, "standard_deviation": 0.31, "sites": 3}, "below_conduction_edge_in_hse06_ev": {"mean": 1.27, "standard_deviation": 0.3, "sites": 3}, "above_valence_edge_by_site_in_hse06_ev": [null, 3.16, 3.77, 3.54, null, null], "notes_on_hse06": ["At 3 of the 6 sites there is no value, as a carrier lay away from the defect, the orbital nearest the gap wasn't the defect's, the changed state wasn't found on it, a calculation failed, or a relaxed state is in doubt. Any mean leaves such sites out."]}, {"from_charge": "0", "to_charge": "+1", "above_valence_edge_in_hse06_ev": {"mean": 0.3, "standard_deviation": 0.7, "sites": 3}, "below_conduction_edge_in_hse06_ev": {"mean": 4.43, "standard_deviation": 0.64, "sites": 3}, "above_valence_edge_by_site_in_hse06_ev": [null, -0.36, 1.03, null, 0.21, null], "notes_on_hse06": ["At 3 of the 6 sites there is no value, as a carrier lay away from the defect, the orbital nearest the gap wasn't the defect's, the changed state wasn't found on it, a calculation failed, or a relaxed state is in doubt. Any mean leaves such sites out.", "At 1 of the 6 sites it lies within the valence band."]}, {"from_charge": "−1", "to_charge": "−2", "above_valence_edge_in_hse06_ev": {"mean": 4.0, "standard_deviation": 0.2, "sites": 3}, "below_conduction_edge_in_hse06_ev": {"mean": 0.42, "standard_deviation": 0.54, "sites": 3}, "above_valence_edge_by_site_in_hse06_ev": [null, 4.06, null, null, 3.78, 4.17], "notes_on_hse06": ["At 3 of the 6 sites there is no value, as a carrier lay away from the defect, the orbital nearest the gap wasn't the defect's, the changed state wasn't found on it, or a calculation failed. Any mean leaves such sites out.", "At 1 of the 6 sites it lies within the conduction band."]}, {"from_charge": "−2", "to_charge": "−1", "above_valence_edge_in_hse06_ev": {"mean": 0.61, "sites": 1}, "below_conduction_edge_in_hse06_ev": {"mean": 3.91, "sites": 1}, "above_valence_edge_by_site_in_hse06_ev": [null, null, null, null, 0.61, null], "notes_on_hse06": ["At 5 of the 6 sites there is no value, as a carrier lay away from the defect, the orbital nearest the gap wasn't the defect's, the changed state wasn't found on it, or a calculation failed. Any mean leaves such sites out."]}], "u_by_charge_in_hse06_ev": {"0": {"mean": 1.3, "sites": 1}, "−1": {"mean": -0.74, "standard_deviation": 0.31, "sites": 2}}, "states_in_hse06": [{"charge": "+1", "sites_by_where_its_carriers_lie": {"some trapped elsewhere in the film": 3, "on or beside the defect": 3}, "sites_where_it_is_the_lowest_of_the_charges_tried_somewhere_in_the_gap": 5, "sites_where_the_lowest_charge_is_unknown_as_one_has_no_energy": 1, "sites_by_unpaired_electrons": {"1": 6}, "sites_by_element_with_most_spin": {"N": 6}, "sites_with_a_new_bond_between_anions": {"N–N": 4, "N–O": 2}, "formation_energy_in_hse06_ev": {"mean": -2.26, "standard_deviation": 0.63, "sites": 6}, "formation_energy_in_r2scan_ev": {"mean": -1.73, "standard_deviation": 0.62, "sites": 6}}, {"charge": "0", "sites_by_where_its_carriers_lie": null, "sites_where_it_is_the_lowest_of_the_charges_tried_somewhere_in_the_gap": 4, "sites_where_the_lowest_charge_is_unknown_as_one_has_no_energy": 1, "sites_by_unpaired_electrons": null, "sites_with_a_new_bond_between_anions": null, "formation_energy_in_hse06_ev": null, "formation_energy_in_r2scan_ev": null}, {"charge": "−1", "sites_by_where_its_carriers_lie": {"some trapped elsewhere in the film": 3, "on or beside the defect": 3}, "sites_where_it_is_the_lowest_of_the_charges_tried_somewhere_in_the_gap": 0, "sites_where_the_lowest_charge_is_unknown_as_one_has_no_energy": 1, "sites_by_unpaired_electrons": {"1": 6}, "sites_by_element_with_most_spin": {"N": 6}, "formation_energy_in_hse06_ev": {"mean": 1.6, "standard_deviation": 0.52, "sites": 6}, "formation_energy_in_r2scan_ev": {"mean": 0.52, "standard_deviation": 0.6, "sites": 6}}, {"charge": "−2", "sites_where_it_is_the_lowest_of_the_charges_tried_somewhere_in_the_gap": 5, "sites_where_the_lowest_charge_is_unknown_as_one_has_no_energy": 1, "sites_by_unpaired_electrons": {"0": 6}, "formation_energy_in_hse06_ev": {"mean": 3.46, "standard_deviation": 0.68, "sites": 6}, "formation_energy_in_r2scan_ev": {"mean": 1.82, "standard_deviation": 0.75, "sites": 6}}], "film": {"cells": 6, "atoms_in_a_cell": {"Al": 48, "N": 16, "O": 48}, "atoms_of_all_its_cells_by_number_of_bonds_in_r2scan": {"Al": {"4": 186, "5": 93, "6": 9}, "N": {"3": 4, "4": 92}, "O": {"2": 8, "3": 255, "4": 25}}, "density_in_r2scan_rvv10_g_per_cm3": 3.16, "static_dielectric_constant_in_r2scan": 9.03, "electronic_dielectric_constant_in_r2scan": 3.19, "gap_in_hse06_ev": 4.57, "gap_in_r2scan_ev": 3.68, "cells_found_to_trap_one_hole_stably_with_nothing_added_in_hse06": "6 of 6", "level_of_that_hole_above_valence_edge_in_hse06_ev": {"mean": 0.97, "standard_deviation": 0.38, "sites": 6}, "cells_found_to_trap_one_electron_stably_with_nothing_added_in_hse06": "0 of 6"}, "run_times": ["a batch of r²SCAN relaxations in our DFT code, 198 runs (112 to 113 atoms): 11 to 690 s each on 16 vCPUs (AMD EPYC, Intel Xeon).", "a batch of r²SCAN single points in our DFT code, 6 runs (112 atoms): 9 to 14 s each on 16 vCPUs (AMD EPYC).", "a batch of HSE06 relaxations in our DFT code, 52 runs (2 to 113 atoms): 22 to 618 s each on 16 vCPUs (AMD EPYC).", "a batch of HSE06 single points in our DFT code, 11 runs (112 to 113 atoms): 21 to 380 s each on 16 vCPUs (AMD EPYC)."]}